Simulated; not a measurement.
{"formula": "Ba2TmNbO6", "space_group": "Fm-3m", "property": "point defect", "of": {"defect": "K on Ba's site"}, "method": {"name": "HSE06 supercell at one k-point, with the atoms held where r²SCAN left them after a search in PBEsol, and corrected for its size", "program": "VASP 6.6.1, with our DFT code for the band gap and the permittivities, and pydefect 0.10.1 for the correction", "known_error": "Only two deep acceptors' levels were checked, which were 0.06 and 0.13 eV deeper than measured; it binds localised holes less deeply than our study in r²SCAN, by up to 2 eV in the widest gaps."}, "notes": ["Charges from +1 to −1 were calculated, in a supercell of 60 atoms whose images lie 10.3 Å apart. There, at one mean-value k-point, away from Γ, VASP relaxed nine defect structures with PBEsol, and then, with r²SCAN, the best at each charge that the defect held. A relaxation stops, often at its first step in the second functional, once it is predicted to gain under 4 meV more in the first or 8 meV in the second, and that gain is counted. One that runs out of steps may have up to 50 meV left. The size correction (after Kumagai and Oba) uses a static permittivity of 45.", "This K has no valence electron left to give once the defect's charge is −1, so at +1 the further holes are on the host's atoms. Only the nearest neighbours are listed, so longer bonds may be left out.", "In such a compound of Nb, HSE06's gap may be too wide as well as too narrow, and the levels' depths err with it.", "The remaining notes are on the crystal's structure and ground state.", "Tm is calculated as trivalent, with its 4f electrons held in the core, so their moment and levels are left out. Its PAW file is pslibrary's, regenerated with an added f projector that was set by agreement with VASP.", "Tm's empty 4f level may really lie below the conduction band, and narrow the gap.", "The gap in r²SCAN is usually too narrow, unless a real 4f level lies inside it."], "caution": "Some of these results are doubtful; see the notes after them.", "structure": {"cell": {"a": 8.396}, "sites": [["Ba", "8c", 0.25, 0.25, 0.25], ["Tm", "4a", 0, 0, 0], ["Nb", "4b", 0.5, 0.5, 0.5], ["O", "24e", 0.2622, 0, 0]], "relaxed_in": "r²SCAN", "starting_structure": "a calculated one from the Materials Project"}, "values": {"host_band_gap_eV": 4.5, "stable_charges": [1, -1], "transition_levels": [{"charges": "+1/-1", "above_valence_band_eV": 0.53, "below_conduction_band_eV": 3.97}]}, "ground_state": {"method": "r²SCAN", "program": "our DFT code", "energy_above_hull_meV_per_atom": 0, "magnetic_order_without_4f_moments": "none"}, "notes_on_the_results": {"notes": ["VASP then ran HSE06 on three of the defect's structures and on the perfect cell, with the atoms held. Those are the states that were stable in r²SCAN or might become so, and the hybrid hasn't tested any other charge. The valence-band top is the perfect cell's highest level, moved by r²SCAN's step from its k-point to the true top, and the gap of 4.5 eV is HSE06's by our DFT code. The 4f electrons of Tm are held in the core, so any band edge, level or trapping that they would bring is left out.", "As the Fermi level rises through the gap, the defect's charge goes from +1 to −1. (+1/−1) lies 0.53 eV above the valence-band top and 3.97 eV below the conduction-band bottom. It takes more than one electron at once (negative U), and there the charge 0 lies 0.15 eV higher.", "Counting from the valence-band top, the study from r²SCAN's energies, in the same gap, has (+1/0) unsettled at 0.25 eV; (0/−1) at 0.62 eV. That study's energy at a charge of 0 isn't plain r²SCAN's, whose self-interaction tends to spread a carrier. The trapped hole's energy is taken from its orbital, as calculated in the same structure without that carrier.", "At a charge of −1, it has 12 O at 3.01 to 3.05 Å, 4 Tm at 3.61 Å and 4 Nb at 3.62 Å, where Ba had 12 O at 2.97 Å, 4 Tm at 3.64 Å and 4 Nb at 3.64 Å. At a charge of +1, it has 12 O at 2.66 to 3.22 Å, where Ba had 12 O at 2.97 Å, and 2 O atoms have moved 0.7 to 0.8 Å towards the defect's site, and two O have formed a bond of 1.52 Å.", "With self-interaction taken out, the study in r²SCAN traps a hole 0.62 eV from the valence-band top, at a charge of 0. Methods can differ by half an eV or more on such a carrier, even on one structure.", "Another form of this crystal is 1 meV per atom lower, so this one may be unstable to a distortion that this supercell can't hold."]}, "run_times": {"this_property": ["Our DFT code, r²SCAN single point (10 atoms, 4×4×4 k-mesh): 6 s on 4 vCPUs (AMD EPYC).", "Our DFT code, HSE06 single point (10 atoms, 4×4×4 k-mesh): 11 s on 16 vCPUs (AMD EPYC).", "Our DFT code, r²SCAN single point with band energies (10 atoms, 5×5×5 k-mesh, bands at 4 k-points): 5 s on 4 vCPUs (AMD EPYC).", "Our DFT code, r²SCAN DFPT Γ-point phonons, permittivity and Born charges with their ground state (10 atoms, 4×4×4 k-mesh, 4×4×4 k-mesh for the field's response in a reduced basis, 8×8×8 k-mesh for the sum of the electric susceptibility): 3.4 min on 4 vCPUs (AMD EPYC).", "pydefect, finite-size charge corrections, 17 runs: 2 to 3 s each on 4 vCPUs (AMD EPYC), summing to 46 s.", "Its runs, timed or not, include those on the perfect crystal, and the semilocal search for the defect's structures."]}}